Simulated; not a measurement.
{"formula": "Cs2CO3", "space_group": "P2_1/c", "property": "relaxed structure and ground state", "method": {"name": "r²SCAN+rVV10", "program": "dft", "in_general": "The crystal is relaxed with density functional theory in a plane-wave PAW code, using r²SCAN+rVV10, with spin. That is r²SCAN, a meta-GGA functional, with the nonlocal rVV10 term for dispersion forces. DFT starts from a learned potential's guess (PET-MAD or PET-OMat) where that lies near the starting structure, and from the starting structure too where the guess goes far. A few collinear magnetic orders are tried wherever a moment survives, and the relaxation keeps the starting symmetry unless such an order lowers it. All this is at 0 K, for perfectly ordered crystals, without zero-point energy, spin–orbit coupling or a Hubbard U."}, "values": {"volume_Å3_per_atom": 20.27, "density_g_per_cm3": 4.45, "formation_energy_eV_per_atom": -1.94, "cohesive_energy_eV_per_atom": 4.91, "band_gap_eV": 4.05, "least_direct_gap_eV": 4.09, "magnetic_order": "none"}, "structure": {"cell": {"a": 6.042, "b": 10.082, "c": 8.063, "beta": 97.84}, "sites": [["Cs", "4e", 0.2451, 0.2011, 0.4851], ["Cs", "4e", 0.2525, 0.5872, 0.3228], ["C", "4e", 0.2703, 0.5722, 0.7413], ["O", "4e", 0.1449, 0.6063, 0.8516], ["O", "4e", 0.2428, 0.0421, 0.1677], ["O", "4e", 0.4256, 0.6506, 0.7034]], "relaxed_in": "r²SCAN+rVV10", "starting_structure": "a calculated one from the Materials Project", "before_relaxation": {"space_group": "P2_1/c", "cell": {"a": 6.166, "b": 10.399, "c": 7.989, "beta": 97.02}, "sites": [["Cs", "4e", 0.2385, 0.2163, 0.4773], ["Cs", "4e", 0.2582, 0.5834, 0.3183], ["C", "4e", 0.2542, 0.5803, 0.7367], ["O", "4e", 0.0982, 0.6262, 0.8141], ["O", "4e", 0.2415, 0.0364, 0.1774], ["O", "4e", 0.4234, 0.6504, 0.7154]]}}, "notes_on_the_results": {"notes": ["Relaxed Cs₂CO₃: space group P2_1/c, 24 atoms in the primitive cell, 20.27 Å³ per atom, 4.45 g/cm³", "Neighbours: Cs1 has 8 O (6 at 2.98 to 3.31 and 2 at 3.86 to 3.87 Å), 2 C at 3.40 and 3.66 Å and 2 Cs at 3.81 and 3.86 Å [1 more C at 4.09 Å]. Cs2 has 9 O (8 at 3.04 to 3.26 and 1 at 3.77 Å) and 4 C at 3.37 to 3.52 Å [2 more O at 4.40 to 4.52 Å]. C has 3 O (1 at 1.29 and 2 at 1.30 Å) and 5 Cs at 3.37 to 3.52 Å. O1 has 1 C at 1.29 Å and 7 Cs (4 at 3.01 to 3.31 and 3 at 3.77 to 3.87 Å). O2 has 1 C at 1.30 Å and 5 Cs at 2.98 to 3.08 Å. O3 has 1 C at 1.30 Å and 5 Cs at 3.03 to 3.17 Å.", "DFT ends in this structure both from the starting structure and from a learned potential's guess.", "Formation energy: −1.940 eV per atom, from bcc Cs (space group Im-3m), graphite (space group P6_3/mmc) and O₂ molecules.", "Magnetism: no moments survive from a start with parallel spins.", "Band gap (r²SCAN+rVV10): 4.05 eV, indirect, from the zone-boundary point k = (0.5, 0, 0) to Γ. The least direct gap is 4.09 eV, at Γ. Here k is in the reciprocal axes of the conventional cell."]}, "run_times": {"this_calculation": ["The learned potential PET-MAD, first guess at the structure, which DFT may not use (24 atoms): 13 s on 4 vCPUs (Intel Xeon).", "r²SCAN+rVV10 single point, 3 runs (24 atoms): from 8 s (24 k-points, spin-polarised) to 11 s (80 k-points) on 16 vCPUs (AMD EPYC), summing to 27 s.", "r²SCAN+rVV10 relaxation, 2 runs (24 atoms): 12 s (12 k-points, 7 steps) and 14 s (24 k-points, 8 steps) on 16 vCPUs (AMD EPYC).", "r²SCAN+rVV10 single point with band energies, 2 runs (24 atoms, 24 k-points): 8 s (bands at 26 k-points) and 20 s (bands at 75 k-points) on 16 vCPUs (AMD EPYC).", "Together these used 22 vCPU-minutes."]}}